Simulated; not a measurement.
{"formula": "SrCuF4", "space_group": "I4_1/a", "property": "altermagnetism and spin splitting", "method": {"name": "r²SCAN+U (U = 3 eV on Cu)", "program": "dft", "known_error": "Its classing of a given order agreed with a second analysis for all 137 antiferromagnets in our tests, so it is as sure as the calculated order and structure."}, "notes": ["These values belong to the calculated collinear order, which may well not be the real one, and another order would have others.", "In the calculated order, spins are opposed in all of the Cu–Cu pairs at 3.92 Å and in none at 5.63 Å. The real crystal's pattern can be another.", "The remaining notes are on the crystal's structure and ground state.", "In our tests on five chlorides and bromides, the gap in r²SCAN with a U was up to 1.5 eV too narrow. We have tested no fluoride, whose gap may be several eV too narrow.", "r²SCAN+U can choose the wrong magnetic order, or give one to a crystal that really has none."], "caution": "The crystal's structure or ground state is in some doubt; see the notes after the results.", "values": {"is_altermagnet": false, "largest_spin_moment_within_a_sphere_μB": 0.8}, "structure": {"origin_choice": 2, "cell": {"a": 5.634, "c": 10.885}, "sites": [["Sr", "4a", 0, 0.25, 0.125], ["Cu", "4b", 0, 0.25, 0.625], ["F", "16f", 0.1374, 0.0357, 0.3175]], "relaxed_in": "r²SCAN+U (U = 3 eV on Cu)", "starting_structure": "a calculated one from the Alexandria database"}, "ground_state": {"method": "r²SCAN+U", "program": "dft", "energy_above_hull_meV_per_atom": 69, "magnetic_order": "antiferromagnetic", "kind_of_order_is_decided_in_this_method": false}, "notes_on_the_results": {"notes": ["It isn't an altermagnet, since an inversion takes one spin's atoms to the other's, which makes the two spins' bands the same at every k-point. None of the orders that were searched is one.", "The remaining notes are on the crystal's structure and ground state.", "The crystal lies 69 meV per atom above another structure of this formula, a measured one (COD 1534089) in space group I4/mcm.", "The magnetic order is undecided, since the lowest states are too close to rank with confidence.", "The gap depends on the order: in r²SCAN+U and on the same k-points, another state, with a net moment of 1.0 μB per formula unit, has a gap that is 0.08 eV narrower."]}}